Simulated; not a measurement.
{"formula": "Na2CdSnS4", "space_group": "I-4", "property": "the gap's shift by zero-point motion and by warming, and its slope", "method": {"name": "the gap with temperature, starting from the crystal as relaxed in r²SCAN+rVV10", "program": "VASP 6.6.1; our DFT code; the learned potential PET-OMAD", "settings": {"functional": "r2SCAN"}, "run_in": "r²SCAN", "in_general": "Second-order perturbation theory (Allen, Heine and Cardona, non-adiabatic) shifts the ground state's band edges by PBEsol's or r²SCAN's harmonic phonons, corrected for long polar waves. Thermal expansion comes from a learned potential, which relaxes the crystal itself, and its effect from the ground state's method. Anharmonicity, spin–orbit coupling and excitons are omitted. PBE's zero-point shifts mostly lie within 25% of measured ones (Miglio and others, 2020), and slopes are usually too gentle. A run that names no functional takes r²SCAN where the tool allows that for the crystal, and otherwise PBEsol. In our tests on 15 crystals, r²SCAN's zero-point shifts were 40% over measured ones at the median. PBEsol's shifts are ABINIT's or Quantum ESPRESSO 7.5's, with our own pseudopotentials. r²SCAN's are VASP's, from displaced supercells. Our scripts join the sums and work out α, the expansion, supercells' force constants and, outside ABINIT, the longest waves."}, "values": {"zero-point_shift_of_the_gap_with_r²SCAN's_phonons_in_meV": null, "shift_of_the_gap_at_300_K_from_the_static_crystal's_with_r²SCAN's_phonons_in_meV": null, "change_of_the_gap_with_temperature_near_300_K_with_r²SCAN's_phonons_in_meV/K": null, "change_of_the_gap_with_temperature_near_300_K_at_a_fixed_lattice_with_r²SCAN's_phonons_in_meV/K": null, "zero-point_shift_of_the_gap_at_a_fixed_lattice_with_r²SCAN's_phonons_in_meV": null, "shift_of_the_gap_at_300_K_at_a_fixed_lattice_with_r²SCAN's_phonons_in_meV": null, "band_gap_at_300_K_with_r²SCAN's_phonons_in_eV": null, "Fröhlich_coupling_α_of_the_more_strongly_coupled_carrier_with_r²SCAN's_phonons": null}, "structure": {"cell": {"a": 6.538, "c": 9.685}, "sites": [["Na", "2a", 0, 0, 0], ["Na", "2c", 0, 0.5, 0.25], ["Cd", "2b", 0, 0, 0.5], ["Sn", "2d", 0, 0.5, 0.75], ["S", "8g", 0.2122, 0.2657, 0.6243]], "relaxed_in": "r²SCAN+rVV10", "starting_structure": "a calculated one from the Materials Project"}, "notes_on_the_results": {"notes": ["The gap with temperature, by the non-adiabatic theory of Allen, Heine and Cardona in VASP, with r²SCAN's electrons and harmonic phonons in the ground state's own cell: no result. In r²SCAN it has an imaginary phonon, of 1i meV, away from Γ, so there are no harmonic vibrations to average over. So soft a mode depends on the functional and the meshes, and needn't mean that the crystal distorts. That phonon's wave vector is (0.5, 0, 0), in the reciprocal axes of the printed cell. In a first supercell, of 64 atoms, a phonon branch came out imaginary or nearly so between the calculated wave vectors, so the run was repeated in one of 128 atoms, whose result this is. The first supercell's shifts at a fixed lattice, at 0 and 300 K, were −169 and −585 meV, with a slope of −1.660 meV/K."]}, "run_times": {"this_calculation": ["Our DFT code, r²SCAN single point (8 atoms, 4×4×4 k-mesh): 11 s on 4 vCPUs (Intel Xeon).", "Our DFT code, r²SCAN DFPT permittivity and Born charges with their ground state (8 atoms, 4×4×4 k-mesh, further k-points of its own for the field's response): 19 s on 16 vCPUs (AMD EPYC).", "The learned potential PET-OMAD, relaxation, and quasi-harmonic phonons in supercells (8-atom unit cell): 2.1 min on 4 vCPUs (AMD EPYC)."]}}